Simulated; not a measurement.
{"formula": "InGaTeSe", "space_group": "P3m1", "property": "Pockels effect", "method": {"name": "r²SCAN perturbation theory for χ⁽²⁾, the Raman tensors and the Born charges, and r²SCAN+rVV10 finite displacements for the vibrations at Γ, in a clamped cell at 0 K and at low optical frequency", "program": "The DFT code, with our own scripts for combining those by Veithen, Gonze and Ghosez's formula", "known_error": "The error of these figures isn't known, since our tests against measurement counted no such run."}, "notes": ["The values leave out spin–orbit coupling."], "caution": "Some of these results are doubtful; see the notes after them.", "structure": {"cell": {"a": 4.052, "c": 8.402}, "sites": [["In", "1a", 0, 0, 0], ["Ga", "1a", 0, 0, 0.3099], ["Te", "1b", "1/3", "2/3", 0.8202], ["Se", "1c", "2/3", "1/3", 0.4328]], "relaxed_in": "r²SCAN+rVV10", "starting_structure": "a calculated one from the Alexandria database"}, "values": {"largest_r_pm_per_V": null, "largest_n3r_pm_per_V": null, "largest_n3r_over_the_permittivity_along_the_field_pm_per_V": null}, "ground_state": {"method": "r²SCAN+rVV10", "program": "dft", "energy_above_hull_meV_per_atom": 97, "magnetic_order": "none"}, "notes_on_the_results": {"notes": ["This run failed a check, so its figures are only in these notes, as calculated, and aren't given as values. In r²SCAN+rVV10 the least direct gap is only 0.38 eV, under our limit of 0.7 eV, below which a response of third order depends strongly on the gap, and may not be converged.", "The electrons' response keeps r²SCAN's own gap, which is about 0.9 eV on its k-mesh, though a mesh can miss the band edges. The cell is clamped, as above its acoustic resonances, so the part that a piezoelectric strain adds is left out.", "r in pm/V, with its electrons' and its ions' parts in brackets, and x along a and z along c: r₃₃ = +41.8 (+43.4, −1.55), r₅₁ = +23.5 (+22.7, +0.77), r₁₃ = +22.8 (+24.0, −1.23), r₂₂ = −6.06 (−5.79, −0.27), and symmetry gives the rest.", "The largest coefficient for any polarisation of the light and direction of the field is 43.0 pm/V, for light polarised at θ = 31° from z and φ = 30° from x, and a field at θ = 31° from z and φ = 30° from x. The clamped permittivity along that field is 10.8.", "Of that coefficient, taken as positive, the electrons give +43.9 pm/V and the ions −0.87. The ions' largest parts come from the vibrations at 185 cm⁻¹ (−1.08 pm/V, with its kinetic energy 41% on In, 28% on Te, 19% on Se and 13% on Ga), 174 cm⁻¹ (+0.61 pm/V, with 51% on Ga and 49% on Se) and 152 cm⁻¹ (−0.39 pm/V, with 51% on In and 48% on Te).", "The electrons' refractive index n at low frequency is 3.019 for light polarised across c and 3.102 along it. A field E changes the refractive index n by −n³rE/2.", "The product n³r reaches 1261 pm/V, for about the same light and field as r.", "The ratio of n³r to the clamped permittivity along the field reaches 126 pm/V, for light polarised along c and a field along c. There n is 3.102, the clamped permittivity is 9.94, and r is 41.8 pm/V, of which the electrons give +43.4 pm/V and the ions −1.55. The ions' largest part comes from the vibration at 185 cm⁻¹ (−1.30 pm/V, with its kinetic energy 41% on In, 28% on Te, 19% on Se and 13% on Ga).", "The remaining notes are on the crystal's structure and ground state.", "In r²SCAN+rVV10, a gap as narrow as this crystal's is often half the real one, or less."]}, "run_times": {"this_property": ["r²SCAN DFPT Raman tensors and χ⁽²⁾ with their ground state (4 atoms, 108 k-points, 1,352-point k-mesh for the density and further k-points of its own for the field's response): 4.4 min on 16 vCPUs (Intel Xeon).", "r²SCAN+rVV10 finite-difference Γ-point phonons with their ground state (4 atoms, 405 k-points): 38 s on 16 vCPUs (Intel Xeon).", "r²SCAN DFPT permittivity and Born charges with their ground state (4 atoms, 405 k-points, 700-point k-mesh for the density and further k-points of its own for the field's response): 45 s on 16 vCPUs (Intel Xeon).", "Together these used 93 vCPU-minutes."]}}